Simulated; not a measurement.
{"formula": "SrSc2F8", "space_group": "C2/m", "property": "point defect", "of": {"defect": "Co on Sc's site"}, "method": {"name": "r²SCAN supercell at one k-point, searched from several starting structures in PBEsol, corrected for its size, and set against HSE06's band edges", "program": "VASP 6.6.1, with our DFT code for the band edges and the permittivity, and pydefect 0.10.1 for the correction", "known_error": "Twenty-nine levels of Ti to Cu, nearly all in tetrahedral semiconductors, were 0.2 eV from measured ones on average, but both in gaps of over 3.5 eV were 0.8 too high; formation energies were 0.5 eV off for Schottky and Frenkel pairs, nearly all in halides, and a like calculation of neutral oxygen vacancies was 0.8 eV off."}, "notes": ["Charges from +4 to −2 were calculated, in a supercell of 66 atoms whose images lie 9.5 Å apart. There, at one mean-value k-point, away from Γ, VASP relaxed 43 defect structures with PBEsol, and then, with r²SCAN, the best at each charge that the defect held. A relaxation stops, often at its first step in the second functional, once it is predicted to gain under 4 meV more in the first or 8 meV in the second, and that gain is counted. One that runs out of steps may have up to 50 meV left. The size correction (after Kumagai and Oba) uses a static permittivity of 10.9 to 13.7 by axis.", "An electron that might trap itself beside it wasn't sought. Only the nearest neighbours are listed, so longer bonds may be left out.", "The remaining notes are on the crystal's structure and ground state.", "The gap of a halide in r²SCAN is typically 25 to 35% too narrow, by our tests."], "caution": "Some of these results are doubtful; see the notes after them.", "values": {"stable_charges": null, "transition_levels": null, "formation_energy_with_fermi_level_at_valence_band_top_eV": null, "formation_energy_with_fermi_level_in_mid_gap_eV": null}, "structure": {"cell": {"a": 6.547, "b": 9.784, "c": 4.026, "beta": 100.07}, "sites": [["Sr", "2a", 0, 0, 0], ["Sc", "4h", 0, 0.3237, 0.5], ["F", "4g", 0, 0.2593, 0], ["F", "4i", 0.3928, 0, 0.2216], ["F", "8j", 0.1894, 0.1388, 0.5674]], "relaxed_in": "r²SCAN", "starting_structure": "a calculated one from the Alexandria database"}, "ground_state": {"method": "r²SCAN", "program": "our DFT code", "energy_above_hull_meV_per_atom": 13, "magnetic_order": "none"}, "notes_on_the_results": {"notes": ["The band edges are HSE06's, by our DFT code, 8.1 eV apart. Aligned by the mean electrostatic potential, HSE06's valence-band top lies 1.06 eV below r²SCAN's, and its conduction-band bottom 0.77 eV above r²SCAN's, whose gap is 6.28 eV with the supercell's settings. Unless it is said below, a deep level stays put while those edges move, so its depth changes by that edge's shift.", "The defect's levels aren't settled, since at a charge of +2 and −2 a run didn't finish or didn't settle.", "The study goes on without counting those runs of the defect, so none of the numbers below is settled. As the Fermi level rises through the gap, the defect's charge goes from +4 to +3, then +1, then 0, then −1, then −2. (+4/+3) lies 0.50 eV above the valence-band top and 7.60 eV below the conduction-band bottom. (+3/+1) lies 0.79 eV above the valence-band top and 7.31 eV below the conduction-band bottom. It takes more than one electron at once (negative U), and there the charge +2 lies 1.32 eV higher. (+1/0) lies 1.44 eV above the valence-band top and 6.67 eV below the conduction-band bottom. (0/−1) lies 3.35 eV above the valence-band top and 4.75 eV below the conduction-band bottom. (−1/−2) lies 7.49 eV above the valence-band top and 0.61 eV below the conduction-band bottom.", "At a charge of 0, with four unpaired electrons and 81% of the atoms' spin on one Co, it has 8 F at 2.04 to 2.14 Å, where Sc had 8 F at 2.11 to 2.18 Å. At a charge of −1, with three unpaired electrons and 94% of the atoms' spin on one Co, it has 8 F at 2.11 to 2.37 Å, where Sc had 8 F at 2.11 to 2.18 Å. At a charge of +1, with five unpaired electrons and 68% of the atoms' spin on one Co, it has 8 F at 1.92 to 2.17 Å, where Sc had 8 F at 2.11 to 2.18 Å. At a charge of −2, with two unpaired electrons and 85% of the atoms' spin on one Co, it has 8 F at 2.11 to 2.57 Å, where Sc had 8 F at 2.11 to 2.18 Å, and lies 0.3 Å off the site. At a charge of +3, with three unpaired electrons and 71% of the atoms' spin on one Co and three F, it has 6 F at 1.77 to 1.83 Å, where Sc had 8 F at 2.11 to 2.18 Å (of which 2 F are now 2.90 to 2.94 Å away), and lies 0.4 Å off the site, and 2 F atoms have moved 0.7 to 0.8 Å towards the defect's site.", "Formation energy, not settled: 0.02 eV with the Fermi level in mid-gap (−2.80 eV at the valence-band top and −4.64 eV at the conduction-band bottom), under the conditions of growth that favour the defect most, with chemical potentials, counted from the elements at 0 K, of −3.00 eV for Co and −11.43 eV for Sc, in equilibrium with solid ScF₃ from the Materials Project and solid CoF₃. Where the energy is below zero, the defect would form until it had moved the Fermi level. These energies put the crystal 13 meV per atom above its competing phases of other formulas, which is within the functional's error, so it is taken as level with them, which narrows the chemical potentials' range or fixes them.", "At a charge of 0 the defect can capture an electron from the conduction-band bottom, which frees 4.75 eV. Its luminescence isn't settled, since its levels aren't, so these numbers are only for information. The atoms then move, by 2.6 amu^½ Å in mass-weighted distance, and give 1.35 eV to phonons, so the emission peaks at 3.40 eV. Of that relaxation, 0.64 eV is the correction for the cell's size, mostly for the ions' polarisation beyond it. The motion and its forces are only those within the cell. By the forces that set off that motion, the phonons' mean energy is 56 meV, and so the Huang–Rhys factor is 24. That makes the band 0.65 eV wide at half its height in the cold, and 0.73 eV at 300 K. The two states' parabolas cross 2.1 eV up, which is the classical barrier to capture without light. Any error in HSE06's gap passes into these energies.", "At a charge of +2 and −2 at least one starting structure didn't settle, or rearranged the whole cell, and is left out. Where Co has a partly filled d or f shell, its levels are less sure, since r²SCAN misplaces such a shell."]}, "run_times": {"this_property": ["Our DFT code, r²SCAN single point (11 atoms, 80 k-points): 13 s on 4 vCPUs (Intel Xeon).", "Our DFT code, HSE06 single point with band energies (11 atoms, 45 k-points, bands at 3 k-points): 24 s on 16 vCPUs (AMD EPYC).", "Our DFT code, r²SCAN single point with band energies (11 atoms, 175 k-points, bands at 4 k-points): 20 s on 4 vCPUs (Intel Xeon).", "Our DFT code, r²SCAN DFPT Γ-point phonons, permittivity and Born charges with their ground state (11 atoms, 80 k-points, further k-points of its own for the field's response): 18 s on 16 vCPUs (AMD EPYC).", "pydefect, finite-size charge corrections, 45 runs: 1 to 4 s each on 4 vCPUs, summing to 98 s.", "Its runs, timed or not, include those on the perfect crystal, and any on an element, but not those behind its hull of competing phases."]}}